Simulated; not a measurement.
{"formula": "Sr3In11", "space_group": "Immm", "property": "phonon-limited electrical resistivity", "method": {"name": "Harmonic phonons and their coupling to the electrons by linear response in r²SCAN, without spin–orbit coupling, and then the Boltzmann equation, whose result our own script scales to the converged plasma energy", "program": "dft", "known_error": "In our tests it gave 0.35 to 1.6 times the measured resistivities of 37 compounds, and typically 0.85 times."}, "notes": ["The mesh of phonons stands for a supercell 11 Å wide. The electrons' smearing of 0.4 eV, with which the phonons were calculated, can hide a weak charge-density wave. For the sums over the Fermi surface, the phonons and their coupling were interpolated onto a much denser mesh.", "The resistivity that is given without an axis is the inverse of the conductivity's mean over directions, the mean free path is a mean too, and the plasma energy a root mean square.", "In our tests on 20 superconductors, λ in r²SCAN was typically 1.5 times the value inferred from experiment."], "caution": "Some of these results are doubtful; see the notes after them.", "structure": {"cell": {"a": 4.894, "b": 11.352, "c": 14.349}, "sites": [["Sr", "2a", 0, 0, 0], ["Sr", "4i", 0, 0, 0.3138], ["In", "2d", 0.5, 0, 0.5], ["In", "4h", 0, 0.2, 0.5], ["In", "8l", 0, 0.2755, 0.1476], ["In", "8l", 0, 0.374, 0.341]], "relaxed_in": "r²SCAN", "starting_structure": "a calculated one from the Materials Project"}, "values": {"resistivity_300K_microohm_cm": 37, "resistivity_by_axis_300K_microohm_cm": {"a": 34, "b": 44, "c": 35}, "resistivity_rise_300K_percent_per_K": 0.34, "resistivity_77K_microohm_cm": 8.4, "resistivity_of_8nm_wire_along_best_of_three_axes_300K_microohm_cm": 56, "current_weighted_mean_free_path_300K_nm": 6.2, "drude_lifetime_300K_fs": 7.0, "electronic_thermal_conductivity_by_wiedemann_franz_300K_W_per_m_K": 20, "plasma_energy_eV": 4.3, "plasma_energy_by_axis_eV": {"a": 4.5, "b": 4.0, "c": 4.4}, "root_mean_square_fermi_speed_1e6_m_per_s": 0.75, "states_of_both_spins_at_fermi_level_per_eV_per_atom": 0.36, "electron_phonon_coupling_lambda": 0.58, "transport_electron_phonon_coupling": 0.58, "phonon_energy_below_which_half_of_the_transport_coupling_lies_meV": 6.6, "phonon_energy_below_which_half_of_the_resistivity_at_77K_lies_meV": 6.2}, "ground_state": {"method": "r²SCAN", "program": "dft", "energy_above_hull_meV_per_atom": 7, "magnetic_order": "none"}, "notes_on_the_results": {"notes": ["In μΩ cm, the resistivity is 1207 times the transport coupling, λ_tr, over the square of the plasma energy in eV, times 0.99 for how fully 300 K excites the phonons, and times 1.01 for the rest: the current favours the states that scatter least, and the bands change within kT of the Fermi level. The rise with temperature and the value at 77 K are by Ziman's formula, which at 77 K lay 10 to 80% above the full Boltzmann equation in our tests.", "The wire is a square one along a, the best of three directions at right angles, whose walls scatter every electron diffusely. Wires in other directions may differ: in our two tests on cubic metals, they gave up to 7% more in NiAl, and about twice as much in ReO₃.", "The mean free path isn't scaled to the converged plasma energy, and its convergence with the mesh for the Fermi surface wasn't checked. With an eighth of the points on the mesh for the Fermi surface, the resistivity comes out within 1%, and the wire's differs by under 1%. The full mesh's density of states is within 3% of the converged one. The phonons' own mesh wasn't refined. The phonons were calculated directly at none of the wavevectors that would double the primitive cell, so an instability there could be missed."]}, "run_times": {"this_property": ["r²SCAN single point (14 atoms, 24 k-points): 11 s on 4 vCPUs (Intel Xeon).", "r²SCAN single point (14 atoms, 288 k-points): 10 s on 16 vCPUs (AMD EPYC).", "r²SCAN relaxation (14 atoms, 96 k-points, 2 steps): 9 s on 16 vCPUs (AMD EPYC).", "r²SCAN DFPT electron–phonon coupling with its ground state, Boltzmann resistivity and Eliashberg equations (14 atoms, 81 k-points, 3-point q-mesh, 1,536-point fine k- and q-mesh): 2.5 h on 60 vCPUs (Intel Xeon).", "Together these used 151 vCPU-hours."]}}